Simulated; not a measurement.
{"formula": "CrNbO4", "space_group": "I4_1md", "property": "infrared spectrum", "method": {"name": "r²SCAN+U (U = 1 eV on Cr), from the harmonic vibrations at Γ and the Born charges, with those charges from Berry phases, and with the electronic permittivity in HSE06", "program": "dft", "known_error": "In our tests of r²SCAN on 200 measured infrared and Raman lines of 41 crystals, half of the frequencies were within 1.6% and nine in ten within 7%, soft ones worst, but no intensity was compared with a measurement; none of those tests was on a magnet."}, "notes": ["In our tests HSE06's electronic permittivity was 5% below the measured one in MnO, and 7 to 25% below PBEsol+U's in four oxides.", "By symmetry, the optical modes are 6B1 + 2B2, seen in Raman spectra alone; 5A1 + 9E, seen in both Raman and infrared spectra; and 2A2, seen in neither.", "Only a few kinds of bond are examined in naming a mode's motion, so it may also stretch others.", "The magnetic order has less symmetry than the atoms, and the modes are averaged over its domains, so any splitting that it causes is left out.", "The lines are at their harmonic, transverse frequencies. Stability away from Γ wasn't calculated. Intensities are areas, averaged over directions and for a mole of the formula as it's written. A relative one has the largest as 100, and is null where symmetry forbids the line. Brackets give the direction of the field that is absorbed. Only the main shares of the kinetic energy are given.", "The remaining notes are on the crystal's structure and ground state.", "In our tests on oxides, the gap in r²SCAN with a U missed measured ones by 0.5 eV on average, and was about as often too wide as too narrow.", "r²SCAN+U can choose the wrong magnetic order, or give one to a crystal that really has none."], "caution": "The crystal's structure or ground state is in some doubt; see the notes after the results.", "values": {"infrared_active_lines": 14, "strongest_line_cm-1": 337, "its_intensity_km_per_mol": 2043, "total_intensity_km_per_mol": 9271, "highest_polar_longitudinal_frequency_cm-1": 820, "lines": [{"frequency_cm-1": 101, "symmetry": "E (⊥ c)", "relative_intensity": 51, "raman_active": true, "kinetic_energy": "Nb 47%, O 29%, Cr 24%"}, {"frequency_cm-1": 137, "symmetry": "B2", "relative_intensity": null, "raman_active": true, "kinetic_energy": "O 100%"}, {"frequency_cm-1": 181, "symmetry": "B1", "relative_intensity": null, "raman_active": true, "kinetic_energy": "Nb 66%, Cr 28%"}, {"frequency_cm-1": 192, "symmetry": "E (⊥ c)", "relative_intensity": 68, "raman_active": true, "kinetic_energy": "O 60%, Nb 37%"}, {"frequency_cm-1": 255, "symmetry": "E (⊥ c)", "relative_intensity": 6, "raman_active": true, "kinetic_energy": "O 41%, Cr 34%, Nb 26%"}, {"frequency_cm-1": 287, "symmetry": "A2", "relative_intensity": null, "raman_active": false, "kinetic_energy": "O 100%"}, {"frequency_cm-1": 296, "symmetry": "B2", "relative_intensity": null, "raman_active": true, "kinetic_energy": "O 100%"}, {"frequency_cm-1": 330, "symmetry": "E (⊥ c)", "relative_intensity": 4, "raman_active": true, "kinetic_energy": "Cr 48%, O 40%"}, {"frequency_cm-1": 337, "symmetry": "A1 (∥ c)", "relative_intensity": 100, "raman_active": true, "kinetic_energy": "O 57%, Nb 42%", "motion": "stretches Nb–O"}, {"frequency_cm-1": 347, "symmetry": "E (⊥ c)", "relative_intensity": 41, "raman_active": true, "kinetic_energy": "Cr 44%, O 32%, Nb 25%"}, {"frequency_cm-1": 366, "symmetry": "B1", "relative_intensity": null, "raman_active": true, "kinetic_energy": "Cr 56%, Nb 28%, O 16%"}, {"frequency_cm-1": 406, "symmetry": "A1 (∥ c)", "relative_intensity": 27, "raman_active": true, "kinetic_energy": "Cr 54%, O 39%"}, {"frequency_cm-1": 417, "symmetry": "A2", "relative_intensity": null, "raman_active": false, "kinetic_energy": "O 100%"}, {"frequency_cm-1": 429, "symmetry": "E (⊥ c)", "relative_intensity": 24, "raman_active": true, "kinetic_energy": "O 90%", "motion": "stretches Cr–O"}, {"frequency_cm-1": 444, "symmetry": "B1", "relative_intensity": null, "raman_active": true, "kinetic_energy": "O 89%", "motion": "stretches Cr–O"}, {"frequency_cm-1": 447, "symmetry": "A1 (∥ c)", "relative_intensity": 7, "raman_active": true, "kinetic_energy": "O 78%, Cr 20%", "motion": "stretches Cr–O"}, {"frequency_cm-1": 480, "symmetry": "E (⊥ c)", "relative_intensity": 21, "raman_active": true, "kinetic_energy": "O 94%", "motion": "stretches Nb–O"}, {"frequency_cm-1": 516, "symmetry": "E (⊥ c)", "relative_intensity": 37, "raman_active": true, "kinetic_energy": "O 95%", "motion": "stretches Cr–O and Nb–O"}, {"frequency_cm-1": 567, "symmetry": "B1", "relative_intensity": null, "raman_active": true, "kinetic_energy": "O 95%", "motion": "stretches Cr–O"}, {"frequency_cm-1": 618, "symmetry": "E (⊥ c)", "relative_intensity": 55, "raman_active": true, "kinetic_energy": "O 90%", "motion": "stretches Nb–O and Cr–O"}, {"frequency_cm-1": 626, "symmetry": "A1 (∥ c)", "relative_intensity": 6, "raman_active": true, "kinetic_energy": "O 99%", "motion": "stretches Nb–O and Cr–O"}, {"frequency_cm-1": 653, "symmetry": "B1", "relative_intensity": null, "raman_active": true, "kinetic_energy": "O 94%", "motion": "stretches Nb–O and Cr–O"}, {"frequency_cm-1": 771, "symmetry": "A1 (∥ c)", "relative_intensity": 7, "raman_active": true, "kinetic_energy": "O 96%", "motion": "stretches Nb–O and Cr–O"}, {"frequency_cm-1": 828, "symmetry": "B1", "relative_intensity": null, "raman_active": true, "kinetic_energy": "O 100%", "motion": "stretches Nb–O"}]}, "structure": {"cell": {"a": 6.589, "c": 6.025}, "sites": [["Cr", "4a", 0, 0, 0], ["Nb", "4a", 0, 0, 0.4891], ["O", "8b", 0, 0.1953, 0.753], ["O", "8b", 0, 0.1987, 0.2573]], "relaxed_in": "r²SCAN+U (U = 1 eV on Cr)", "starting_structure": "a calculated one from the Materials Project"}, "ground_state": {"method": "r²SCAN+U", "program": "dft", "energy_above_hull_meV_per_atom": 8, "magnetic_order": "antiferromagnetic"}, "notes_on_the_results": {"notes": ["The Born charges, as means over directions and each element's atoms, are 3.51 for Cr, 7.39 for Nb and −2.73 for O. A line's dipole needn't follow from the mean Born charges, since their principal values run from 2.35 to 4.10 for Cr and from −4.92 to −1.09 for O.", "The remaining notes are on the crystal's structure and ground state.", "The crystal lies 8 meV per atom above another structure of this formula, one from Alexandria in space group C2/m."]}, "run_times": {"this_property": ["r²SCAN+U finite-difference Γ-point phonons with their ground state (24 atoms, 63 k-points, spin-polarised): 5.6 min on 16 vCPUs (AMD EPYC).", "r²SCAN+U single point with Berry-phase polarisation, 45 runs (24 atoms, 144 k-points, spin-polarised): 21 s to 1.8 min each on 16 vCPUs, summing to 33 min.", "HSE06 single point (24 atoms, 18 k-points, spin-polarised): 24 s on 16 vCPUs (AMD EPYC).", "HSE06 DFPT permittivity and Born charges with their ground state (24 atoms, 18 k-points, further k-points of its own for the field's response, spin-polarised): 4.9 min on 32 vCPUs (Intel Xeon).", "Together these used 13 vCPU-hours."]}}